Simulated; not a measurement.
{"formula": "Mg4CuIn3", "space_group": "P4/mmm", "property": "plasma frequency and Fermi velocity", "method": {"name": "r²SCAN", "program": "The DFT code and BoltzTraP2 26.3.1", "known_error": "In our tests on 28 metals, its plasma frequencies missed the measured ones by 13% in the median and were mostly too high, most of all in the magnets Fe and FeSn, at 1.7 and 2.6 times the measured."}, "notes": ["BoltzTraP2 interpolated the bands from 1995 irreducible k-points. The sums over the Fermi surface are at 300 K, without spin–orbit coupling. The plasma frequency is Drude's, unscreened. All electrons are taken to have one mean free path λ, which isn't calculated. Correlations that make electrons heavier are left out."], "values": {"plasma_frequency_eV": 8.1, "rms_fermi_velocity_1e5_m_per_s": 12.1, "resistivity_times_mean_free_path_1e-16_ohm_m2": 9.71, "lowest_plasma_frequency_eV": 7.42, "highest_plasma_frequency_eV": 8.42, "resistivity_times_mean_free_path_along_best_axis_1e-16_ohm_m2": 9.25, "resistivity_times_mean_free_path_along_worst_axis_1e-16_ohm_m2": 10.8}, "structure": {"cell": {"a": 3.204, "c": 16.202}, "sites": [["Mg", "2g", 0, 0, 0.0934], ["Mg", "2g", 0, 0, 0.3645], ["Cu", "1c", 0.5, 0.5, 0], ["In", "1d", 0.5, 0.5, 0.5], ["In", "2h", 0.5, 0.5, 0.2294]], "relaxed_in": "r²SCAN", "starting_structure": "a calculated one from the Alexandria database"}, "ground_state": {"method": "r²SCAN", "program": "dft", "energy_above_hull_meV_per_atom": 27, "magnetic_order": "none"}, "notes_on_the_results": {"notes": ["The plasma frequency is 8.42 eV in the ab plane and 7.42 along c, with a root mean square of 8.10. On their own k-mesh, these sums have 0.36 states per eV and atom at the Fermi level.", "The resistivity times λ is 9.25 × 10⁻¹⁶ Ω m² in the ab plane and 10.8 along c, with a harmonic mean of 9.71."]}, "run_times": {"this_property": ["r²SCAN single point with band energies, 2 runs (8 atoms, 288 k-points): 15 s (bands at 57 k-points) and 21 s (bands at 132 k-points) on 4 vCPUs (AMD EPYC).", "r²SCAN single point with band energies, 7 runs (8 atoms, 288 k-points): from 10 s (bands at 320 k-points) to 33 s (bands at 1,995 k-points) on 16 vCPUs (AMD EPYC), summing to 2.0 min.", "BoltzTraP2, band interpolation and Boltzmann transport, 5 runs (8 atoms, 6 bands): from 9 s (132 irreducible k-points) to 33 s (1,995 irreducible k-points) on 4 vCPUs, summing to 82 s.", "Together these used 40 vCPU-minutes."]}}